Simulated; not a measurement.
{"formula": "MnFeRuSi", "space_group": "F-43m", "property": "relaxed structure and formation energy", "method": {"name": "r²SCAN", "program": "dft", "known_error": "On magnetic metals in our tests, it missed measured formation enthalpies by 0.08 eV per atom and volumes by 2% on average. Its competing phases and elements may have used any of our builds. Put on one zero, their energies agreed within 0.13 meV per atom in nine of ten, but about one magnetic run in fifty ended in another state."}, "notes": ["A learned potential took the relaxation's first steps, and DFT finished it. No distortion of lower symmetry was looked for, except any that an order of spins or orbitals brings, so the crystal may be unstable against one.", "The hull is built from a list of measured and predicted phases of these elements, in the same method. Most of those were relaxed by a learned potential and then loosely by DFT, which in a few left the potential's cell as it was.", "In our tests the cohesive energies of 22 transition metals missed by 0.4 eV per atom on average, and a compound carries its elements' errors in proportion.", "The states at the Fermi level are averaged over about 0.1 eV.", "Our list of phases has no other structure of this formula, so none was compared.", "r²SCAN puts the magnetic metals Cr, Fe and Co too low in energy beside many of their compounds, so one that has been made can seem unstable, most of all where that element is among its competing phases. In our tests, the formation energies of CoSb, Co₂P, Zr₂Co, HfCo₂, FeGe, FeSi and Cr₃Si lay about 0.1 to 0.2 eV per atom above measured ones, but those of Pt's alloys with Cr or Fe (CrPt₃, FePt, FePt₃ and Fe₃Pt) lay about as far below.", "r²SCAN can give a metal moments that are too large, or that the real one lacks, and can choose the wrong order."], "caution": "Some of these results are doubtful; see the notes after them.", "structure": {"cell": {"a": 5.764}, "sites": [["Mn", "4a", 0, 0, 0], ["Fe", "4c", 0.25, 0.25, 0.25], ["Ru", "4d", 0.75, 0.75, 0.75], ["Si", "4b", 0.5, 0.5, 0.5]], "relaxed_in": "r²SCAN", "before_relaxation": {"source": "a calculated one from the Open Quantum Materials Database", "space_group": "F-43m", "cell": {"a": 5.758}, "sites": [["Mn", "4a", 0, 0, 0], ["Fe", "4c", 0.25, 0.25, 0.25], ["Ru", "4d", 0.75, 0.75, 0.75], ["Si", "4b", 0.5, 0.5, 0.5]]}}, "values": {"formation_energy_eV_per_atom": -0.351, "energy_above_hull_meV_per_atom": 66, "cohesive_energy_eV_per_atom": 5.07, "band_gap_eV": 0.0, "states_at_fermi_level_per_eV_per_atom": 0.56, "unenhanced_sommerfeld_coefficient_mJ_per_K2_per_mol_of_atoms": 1.31, "density_g_per_cm3": 8.32, "volume_Å3_per_atom": 11.97, "magnetic_order": "antiferromagnetic", "kind_of_order_is_decided_in_this_method": true, "net_moment_μB_per_formula_unit": 0.0, "dimensions_of_bonding": 3, "is_polar": false, "nearest_neighbours_Å": {"Fe–Si": 2.5, "Mn–Fe": 2.5, "Mn–Ru": 2.5}, "neighbours": {"Mn": "4 Ru at 2.50 Å, 4 Fe at 2.50 Å and 6 Si at 2.88 Å", "Fe": "4 Mn at 2.50 Å, 4 Si at 2.50 Å and 6 Ru at 2.88 Å", "Ru": "4 Mn at 2.50 Å, 4 Si at 2.50 Å and 6 Fe at 2.88 Å", "Si": "4 Fe at 2.50 Å, 4 Ru at 2.50 Å and 6 Mn at 2.88 Å"}, "lowest_mixture_of_other_formulas": [{"formula": "Ru2MnSi", "space_group": "Fm-3m", "share_of_atoms": 0.5, "formation_energy_eV_per_atom": -0.57, "structure_is_from": "the Materials Project"}, {"formula": "MnFeSi", "space_group": "Pnma", "share_of_atoms": 0.309, "formation_energy_eV_per_atom": -0.352, "structure_is_by_analogy": true}, {"formula": "Fe10Si", "space_group": "C2/m", "share_of_atoms": 0.162, "formation_energy_eV_per_atom": -0.097, "structure_is_by_analogy": true}, {"formula": "Mn3Si", "space_group": "I4/mmm", "share_of_atoms": 0.029, "formation_energy_eV_per_atom": -0.283, "structure_is_from": "our own calculations"}], "energy_above_that_mixture_meV_per_atom": 66}, "notes_on_the_results": {"notes": ["The formation energy is relative to antiferromagnetic δ-Mn (lower in r²SCAN than its usual form), ferromagnetic bcc Fe, hcp Ru and diamond Si.", "In its magnetic order, a distortion strains the crystal by up to 0.9% and shifts atoms by up to 0.03 Å, which is averaged out in the structure that is given."]}, "run_times": {"relaxation_and_ground_state": ["The learned potential PET-OMat, first guess at the structure, which DFT may not use (4 atoms): 9 s on 4 vCPUs (AMD EPYC).", "r²SCAN single point, 19 runs: from 5 s (4 atoms, 9×9×9 k-mesh, light settings) to 73 s (16 atoms, 6×6×6 k-mesh, spin-polarised, light settings) on 4 vCPUs (AMD EPYC), summing to 5.7 min.", "r²SCAN relaxation, 2 runs (4 atoms, 9×9×9 k-mesh, spin-polarised, 5 steps): 9 to 10 s each on 4 vCPUs (AMD EPYC).", "r²SCAN relaxation, 5 runs (spin-polarised): from 7 s (4 atoms, 16×16×16 k-mesh, 4 steps) to 18 s (8 atoms, 392 k-points, 10 steps) on 16 vCPUs (AMD EPYC), summing to 58 s.", "r²SCAN single point, 2 runs (4 atoms, spin-polarised, light settings): 12 s (9×9×9 k-mesh) and 13 s (864 k-points) on 4 vCPUs (AMD EPYC).", "r²SCAN single point with band energies (8 atoms, 864 k-points, bands at 213 k-points, spin-polarised): 18 s on 16 vCPUs (AMD EPYC).", "Together these used 47 vCPU-minutes."]}}